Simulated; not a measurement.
{"formula": "Bi2GeO5", "space_group": "Cm", "property": "refractive index and optical absorption", "method": {"name": "r²SCAN by independent particles, moved to HSE06's gap, without excitons, local fields, phonons or spin–orbit coupling", "program": "dft", "known_error": "In our tests on 54 crystals with direct gaps over 1.2 eV, it missed the refractive index measured below the gap by 3% on average, while Abbe numbers were about a quarter too high, and absorption near the edge was often only half the measured."}, "notes": ["If p, d or f levels of Bi form a band edge, spin–orbit coupling mixes them, which can brighten a weak or forbidden transition, though not one that parity forbids, and can shrink the spread between polarisations.", "The onsets share the error of HSE06's gap. In our tests on 56 compounds of Tl, Pb or Bi, HSE06 without spin–orbit coupling missed the measured gap by 0.5 eV on average, and was usually too wide.", "Coordinates of k are in the reciprocal axes of the conventional cell.", "The remaining notes are on the crystal's structure and ground state.", "With spin–orbit coupling a gap in r²SCAN is usually too narrow, so it needn't be nearer the real one than the gap without."], "caution": "Some of these results are doubtful; see the notes after them.", "structure": {"cell": {"a": 7.539, "b": 8.147, "c": 5.646, "beta": 131.39}, "sites": [["Bi", "4b", 0, 0.229, 0], ["Ge", "2a", 0.0919, 0, 0.614], ["O", "2a", 0.4076, 0, 0.8607], ["O", "2a", 0.9104, 0, 0.7181], ["O", "2a", 0.9328, 0, 0.2095], ["O", "4b", 0.1249, 0.233, 0.7007]], "relaxed_in": "r²SCAN", "starting_structure": "a calculated one from the Alexandria database"}, "values": {"refractive_index_at_long_wavelengths": 2.1, "electronic_permittivity": 4.41, "refractive_index_at_589_nm": 2.17, "refractive_index_at_589_nm_by_polarisation": {"at 54° from c": 2.06, "at 12° from a": 2.22, "along b": 2.24}, "birefringence_at_long_wavelengths": 0.167, "birefringence_at_589_nm": 0.184, "abbe_number": 20, "onset_of_direct_absorption_at_1_per_μm_eV": 3.55, "onset_above_band_gap_eV": 0.49, "onset_of_direct_absorption_at_10_per_μm_eV": 4.15, "direct_absorption_at_589_nm_per_μm": 0, "efficiency_of_an_ideal_solar_cell_0.5_μm_thick_by_direct_absorption_percent": 0.9}, "ground_state": {"method": "r²SCAN", "program": "dft", "energy_above_hull_meV_per_atom": 117, "magnetic_order": "none"}, "notes_on_the_results": {"notes": ["Every transition is moved up by 0.77 eV, which makes the least direct gap 3.53 eV, as in HSE06. The band gap in HSE06 is 3.06 eV, and without phonons nothing is absorbed between the two.", "The transition across r²SCAN's least direct gap, at the zone-boundary point k = (0, 0, 0.5), is weak: its Kane energy 2|p|²/m is 0.90 eV, as a mean over polarisations. The first transition at that point whose mean Kane energy is 1 eV or more lies 0.62 eV higher.", "Some polarisation reaches 1 per μm at 3.53 eV, and at 3.75 eV all of them do, a spread of 0.22 eV. The first polarisation lies nearly perpendicular to the ab plane and the last at 20° from a, 77° apart.", "Up to 11 eV, the mean ε₂, smoothed by 0.1 eV, has peaks of 6.3 at 6.8 eV and 5.7 at 8.0 eV.", "Sunlight (AM1.5G) offers 1.5 mA/cm² above the band gap of 3.06 eV, of which a film 500 nm thick on a mirror, with no reflection at its front, absorbs 0.4 by direct transitions. With only the radiative loss of a perfect absorber with that gap, a film's efficiency would be 0.9%. With so indirect a gap a real film also absorbs with a phonon's help, as silicon does, and could be far more efficient.", "Spin–orbit coupling, which is left out, narrows the least direct gap by 0.49 eV, and may move the onsets by as much. A solar cell's efficiency could be far from this one.", "The remaining notes are on the crystal's structure and ground state.", "Another structure of this formula, one from the Materials Project in space group Cmc2_1, lies 109 meV per atom below the crystal.", "Without spin–orbit coupling, a wide gap in r²SCAN of an oxide of Bi is typically within about 10% of the measured edge of absorption."]}, "run_times": {"this_property": ["HSE06 single point with band energies (8 atoms, 4×4×4 k-mesh, bands at 1 k-point): 13 s on 16 vCPUs (AMD EPYC).", "r²SCAN single point with independent-particle optics (8 atoms, 5×5×5 k-mesh, 65 bands, k·p interpolation between the k-points): 50 s on 4 vCPUs (AMD EPYC).", "r²SCAN single point with independent-particle optics (8 atoms, 5×5×5 k-mesh, 1 k-point for the optics, 14 empty bands): 19 s on 4 vCPUs (AMD EPYC).", "Together these used 8.1 vCPU-minutes."]}}